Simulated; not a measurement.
{"formula": "Ra3ThS7", "space_group": "Imm2", "property": "electric field gradients and quadrupole couplings", "method": {"name": "r²SCAN+rVV10", "program": "dft", "known_error": "In our tests on 74 crystals, 83 quadrupole couplings of various elements lay typically 10% from the measured ones, and within 25% four times in five, though small ones can be far off."}, "notes": ["The gradients are for atoms at rest. Vzz is the tensor's principal value of largest size. A coupling is the size of eQVzz/h, for the isotope's tabulated quadrupole moment Q (Stone, IAEA, INDC(NDS)-0833, 2021). A site's number counts its element's sites in the structure's order.", "Spin–orbit coupling is left out, which can move the gradients at and beside Th. In our tests it moved some heavy elements' by next to nothing, and Bi's in Bi₂Se₃ by over half.", "The remaining notes are on the crystal's structure and ground state.", "Nearly all the compounds of Ra from which the hull is built are copies of like elements' compounds, so a missing competing phase is likelier than usual.", "The gap in r²SCAN+rVV10 is typically 20 to 30% too narrow, by our tests."], "caution": "Some of these results are doubtful; see the notes after them.", "structure": {"cell": {"a": 5.674, "b": 12.329, "c": 9.359}, "sites": [["Ra", "2a", 0, 0, 0], ["Ra", "4d", 0, 0.2583, 0.2984], ["Th", "2b", 0, 0.5, 0.9158], ["S", "2a", 0, 0, 0.3581], ["S", "4c", 0.315, 0, 0.703], ["S", "4d", 0, 0.2723, 0.955], ["S", "4d", 0, 0.4146, 0.6227]], "relaxed_in": "r²SCAN+rVV10", "starting_structure": "a guess, made by putting other elements into another crystal's structure, with its cell estimated from like compounds, by learned potentials and a fit to DFT's volumes"}, "values": {"sites": {"Ra1": {"Vzz_1e21_V_per_m2": -6.09, "asymmetry": 0.62}, "Ra2": {"Vzz_1e21_V_per_m2": 17.7, "asymmetry": 0.46}, "Th": {"Vzz_1e21_V_per_m2": -13.1, "asymmetry": 0.42, "isotope": "229Th", "quadrupole_coupling_size_MHz": 984, "highest_NQR_line_MHz": 286}, "S1": {"Vzz_1e21_V_per_m2": 1.6, "asymmetry": 0.04, "Vzz_axis": "along a (towards a neighbouring Th)", "isotope": "33S", "quadrupole_coupling_size_MHz": 2.69, "highest_NQR_line_MHz": 1.34}, "S2": {"Vzz_1e21_V_per_m2": 26.5, "asymmetry": 0.15, "Vzz_axis": "towards a neighbouring S", "isotope": "33S", "quadrupole_coupling_size_MHz": 44.4, "highest_NQR_line_MHz": 22.3}, "S3": {"Vzz_1e21_V_per_m2": 1.06, "asymmetry": 0.98, "isotope": "33S", "quadrupole_coupling_size_MHz": 1.79, "highest_NQR_line_MHz": 1.03}, "S4": {"Vzz_1e21_V_per_m2": 26.2, "asymmetry": 0.11, "Vzz_axis": "along b (towards a neighbouring S)", "isotope": "33S", "quadrupole_coupling_size_MHz": 43.9, "highest_NQR_line_MHz": 22.0}}}, "ground_state": {"method": "r²SCAN+rVV10", "program": "dft", "energy_above_hull_meV_per_atom": 10, "magnetic_order": "none"}, "notes_on_the_results": {"notes": ["By Löwdin's projections, S1's p orbital along the axis of Vzz holds 1.52 electrons, and the two across it 1.61 each on average; S2's p orbital along the axis of Vzz holds 1.04 electrons, and the two across it 1.68 each on average; S4's p orbital along the axis of Vzz holds 1.04 electrons, and the two across it 1.68 each on average. These counts move charge from anions to cations, so they compare only between sites with like neighbours, and to about 0.03 electron. In our tests such counts followed large changes of a gradient, but not always those of about 10%.", "We haven't compared a gradient at Ra1, Ra2 and Th with measurement, so the known error doesn't cover it.", "Where the asymmetry is near 1, Vzz's sign and axis say little."]}, "run_times": {"this_property": ["r²SCAN+rVV10 single point with electric field gradients (11 atoms, 135 k-points): 48 s on 4 vCPUs (Intel Xeon).", "r²SCAN+rVV10 single point (11 atoms, 135 k-points): 54 s on 4 vCPUs (Intel Xeon).", "Together these used 6.8 vCPU-minutes."]}}